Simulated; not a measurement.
{"series": "Capture at the levels of S_C–v_C in 4H-SiC", "what_changes": "the charge", "about": "These values are gathered from the members' own records, and the series may have further members that aren't given here. A pair of members is compared in the methods that have both. The methods disagree on it if two put it in opposite orders, each by more than any stated margin, and it's otherwise too close to tell if one is within that margin. Signs are counted likewise. A percentage is null where the mean size is within the margin. Agreement between methods doesn't show that they're right.", "quantities": [{"quantity": "the level above the valence band, in eV", "methods_and_checks": ["DFT, in supercells of 120 to 224 sites, with the screened hybrid HSE06, r²SCAN with 1/ε∞ of exact exchange (DD-r²SCAN), the middle-range hybrid HISS and plain r²SCAN. Each has its own band edges and its own curves, along the line between the two charges' minima. A small v is a vacancy. HSE06's levels passed their lab check, missing 55 measured ones, mostly in Si, Ge and GaN, by 0.13 eV on average (10% of the gap), while HISS's and r²SCAN's failed it. HSE06's differences within a host missed by 0.14 eV, nearly their own mean size, its only three in oxides were about 0.4 eV too shallow, and no gate oxide or silicon nitride was checked."], "members": [{"member": "(+3/+2)", "note": "It lies on the hexagonal site of C and the quasi-cubic site of C. Its own record has further notes.", "DD-r²SCAN": 0.77, "HISS": 0.89, "r²SCAN": 0.26}, {"member": "(+2/+1)", "note": "It lies on the hexagonal site of C and the quasi-cubic site of C.", "HSE06": 1.51, "DD-r²SCAN": 1.58, "HISS": 1.82, "r²SCAN": 1.07}, {"member": "(+1/0)", "note": "It lies on the hexagonal site of C and the hexagonal site of C.", "HSE06": 1.66, "DD-r²SCAN": 1.81, "HISS": 1.98, "r²SCAN": 1.29}]}, {"quantity": "the mean of the two charges' relaxation energies, in eV", "methods_and_checks": ["DFT, in supercells of 120 to 224 sites, with the screened hybrid HSE06, r²SCAN with 1/ε∞ of exact exchange (DD-r²SCAN), the middle-range hybrid HISS and plain r²SCAN. Each has its own band edges and its own curves, along the line between the two charges' minima. A small v is a vacancy. These missed their lab check: 20 in HSE06, mostly in GaN, were too large by 0.17 eV on average (53% of their mean), as an offset and not a factor, though changes within a host were good to 28%."], "members": [{"member": "(+3/+2)", "note": "It lies on the hexagonal site of C and the quasi-cubic site of C. Its own record has further notes.", "HSE06": 0.57, "DD-r²SCAN": 0.6, "HISS": 0.66, "r²SCAN": 0.53}, {"member": "(+2/+1)", "note": "It lies on the hexagonal site of C and the quasi-cubic site of C.", "HSE06": 0.72, "DD-r²SCAN": 0.73, "HISS": 0.82, "r²SCAN": 0.66}, {"member": "(+1/0)", "note": "It lies on the hexagonal site of C and the hexagonal site of C.", "HSE06": 0.53, "DD-r²SCAN": 0.57, "HISS": 0.61}]}, {"quantity": "the classical barrier to capturing an electron, in eV, where the level is in the gap and the curves give one under 2.5", "methods_and_checks": ["DFT, in supercells of 120 to 224 sites, with the screened hybrid HSE06, r²SCAN with 1/ε∞ of exact exchange (DD-r²SCAN), the middle-range hybrid HISS and plain r²SCAN. Each has its own band edges and its own curves, along the line between the two charges' minima. A small v is a vacancy. These missed their lab check: half of 16 in HSE06 were 0.12 to 2.3 eV where the measured activation energy is under 0.09, so a high one doesn't show that the real capture is slow."], "members": [{"member": "(+3/+2)", "note": "It lies on the hexagonal site of C and the quasi-cubic site of C. Its own record has further notes. HSE06's is over 2.5. r²SCAN's rests on an extended curve."}, {"member": "(+2/+1)", "note": "It lies on the hexagonal site of C and the quasi-cubic site of C. HSE06's, DD-r²SCAN's, HISS's and r²SCAN's rest on an extended curve."}, {"member": "(+1/0)", "note": "It lies on the hexagonal site of C and the hexagonal site of C."}]}, {"quantity": "the classical barrier to capturing a hole, in eV, where the level is in the gap and the curves give one under 2.5", "methods_and_checks": ["DFT, in supercells of 120 to 224 sites, with the screened hybrid HSE06, r²SCAN with 1/ε∞ of exact exchange (DD-r²SCAN), the middle-range hybrid HISS and plain r²SCAN. Each has its own band edges and its own curves, along the line between the two charges' minima. A small v is a vacancy. These missed their lab check: half of 16 in HSE06 were 0.12 to 2.3 eV where the measured activation energy is under 0.09, so a high one doesn't show that the real capture is slow."], "members": [{"member": "(+3/+2)", "note": "It lies on the hexagonal site of C and the quasi-cubic site of C. Its own record has further notes.", "HSE06": 0.0, "DD-r²SCAN": 0.02, "HISS": 0.02, "r²SCAN": 0.04}, {"member": "(+2/+1)", "note": "It lies on the hexagonal site of C and the quasi-cubic site of C."}, {"member": "(+1/0)", "note": "It lies on the hexagonal site of C and the hexagonal site of C."}]}]}